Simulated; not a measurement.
{"film": "amorphous In–Al–Zn oxide (In:Al:Zn = 3:1:2)", "defect": "one H in an oxygen vacancy", "series": "Single H atoms in oxygen vacancies in amorphous In–Al–Zn oxide (In:Al:Zn = 3:1:2), from site to site", "method": "Plane-wave PAW DFT in our DFT code, at the one k-point (¼, ¼, ¼) and at the film's own fixed lattice. r²SCAN found the structures, with the middle of a smooth cutoff at 330 eV in the searches and then at 540 eV. HSE06, DD-PBE0 and HISS are single points at those structures, at 510 eV. DD-PBE0 has 1/ε∞ = 0.274 of exact exchange, by the film's calculated ε∞, and HISS is a double range-separated hybrid. An even number of electrons was relaxed without spin, and then tested for a lower magnetic state in r²SCAN, but in the hybrids only at saddles with a narrow gap. \"HSE06, relaxed\" is no single point, but has each structure converged again in HSE06. At each charge DFT relaxed starting structures about the site, and for a full shell that stayed there a learned potential proposed more. The lowest form at the site was taken, which needn't be the lowest in the cell. Where hops were searched, it then settled, step by step, into any lower minimum that it reaches with its electrons kept, either over less than 0.2 eV or, if that minimum is no hop away, by a way no higher than its lowest hop. Values are for the settled form unless they say otherwise. Only forms with the H on metal were searched, and a hydroxyl beside trapped electrons may lie lower, as one did by 1.1 eV in r²SCAN in a cell of amorphous SnO₂. Further electrons count as the defect's if a metal within 4.2 Å of the H has a good share of them, so their trap may be a new bond beside it. Some starts at −1 moved metals, an O or the H by 1 to 3 Å to make room for one, and how fast such a form arises is unknown. The learned potential followed up only the first round of those starts, and only where that gave a new or lower form. A formation energy has the Fermi level at the conduction edge, counts O from ½O₂ and H from ½H₂ at rest, and has Kumagai and Oba's correction for a charge's images. A level (q/q′) is the Fermi level at which those charges tie. Levels are counted from the same method's conduction edge in the perfect cell, with its atoms at rest, so a negative one is in the gap and a positive one in the band. That edge is at Γ, from a 2×2×2 mesh. Electrons that spread over more than a quarter of the atoms are the band's, and give no value. Atoms' shares and charges, lengths and harmonic wavenumbers are r²SCAN's. A free energy adds the ideal gas and three modes for each atom that comes or goes, and no other change in the film's vibrations or edges. To see whether the glass itself had relaxed, each full shell's form was undone, with any missing O put back in the best of up to 25 holes. A form one hop away wasn't, and may include such a gain. It's the end of one of the lowest few hops, and others may end lower. A metal counts as bonded to O and to H within 2.65 and 2.45 Å for In, 2.35 and 2.2 Å for Al and 2.5 and 2.25 Å for Zn. A bond to O is broken or made if it passes that by 0.15 Å on both sides. Coordinates are in Å from the O, the vacant site, the H or the middle of two H.", "film's_making": "The film is modelled by 6 cubic and periodic cells of 154 atoms, with no surface and no hydrogen of their own. They're fully oxidised (In at +3, Al at +3, Zn at +2), so no cation dopes them, and they have no carriers. A learned potential cooled each from a melt, at 30 K/ps from 1,900 to 700 K, at no pressure. Its cations began mixed at random, and cells so small can't show whether they would separate. r²SCAN relaxed the cells to zero pressure, though a cube keeps a shear stress, mostly of 1 to 2 GPa, and aged them: it put a vacancy (neutral, and +2) or a proton at each O, or a hydride beside each metal atom, relaxed, undid that and relaxed again, and kept forms that were over 0.04 eV lower with no O–O or metal–metal bond. A wider search can still find lower ones. A sputtered or ALD film isn't made so, and its structure may differ.", "known_errors": "A random sample of defects was repeated, across some tens of amorphous oxides of In or Sn with various other cations. At the same structures, 34 r²SCAN levels differed in VASP by 0.03 eV, and 70 formation energies by 0.05 (root mean squares; 2 and 4% of the gap). From each method's conduction edge, 136 levels lay on average 0.53 eV higher in r²SCAN than in the RPA with G₀W₀'s edge, and 0.38 higher in HSE06 (20 and 14% of G₀W₀'s gap). DD-PBE0's and HISS's differed from the RPA's by 2 and 4% of it (root mean squares), though their gaps are 19 and 23% wider. None of those was a one-electron level, or that of a hydroxyl's own search. The following tests are of the same methods in amorphous In–Ga–Zn oxides, and not in this film. At 34 sites r²SCAN's search was repeated with twice the effort and another seed. Of their 60 forms, 49 kept their energy within 0.05 eV. Seven came out lower, by up to 0.4 eV (about 30% of r²SCAN's gap), and four higher, by up to 0.75. Forms in five compositions were relaxed again in cells eight times as large, in r²SCAN at the lower cutoff and with no new search. Some bare vacancies then gave their electrons to the band, and fell by 0.4 to 1.5 eV (30% of r²SCAN's gap or more), so the small cell can hold forms that a film wouldn't. They were all three neutral ones whose filled level lay within 0.3 eV of the conduction edge, three of 13 from there to 0.7, and seven of nine at +1 within 0.6, but none of 13 deeper forms. With electrons kept at the defect, 39 levels moved by 0.05 eV (root mean square; 4% of that gap), and 81 formation energies by 0.06, but 20 others, in which more than five atoms move over 0.5 Å, by 0.18 (15%). Those tests were made before starts that rearrange the film were added at −1. With about twice the starts, that form's energy then stayed within 0.05 eV at 11 of 16 sites, fell at two, by up to 0.7 eV (about half of r²SCAN's gap), and rose at three, by up to 0.5. In cells eight times as large, 20 forms with two electrons trapped beside one H were relaxed again too. Five of the nine whose filled level lay over r²SCAN's conduction edge or within 0.3 eV of it gave them to the band, but none of 11 deeper ones. With their electrons kept, their levels moved by 0.05 eV (root mean square; 3% of r²SCAN's gap).", "lab_check": "Nothing that this method gives for defects in this film has been checked against measurements. Against six measured amorphous oxides with Sn or Mg, HSE06's gaps were on average 31% too narrow, and HISS's and DD-PBE0's 12 and 15% off (root mean squares). What follows is of the same method in oxides of In, Ga and Zn alone. We found no measured thermodynamic level or formation energy of this defect in an amorphous film, so those and their trends with composition are unchecked. In crystalline ZnO, r²SCAN makes H on an O site a shallow donor, as is observed. Five of hydrogen's harmonic wavenumbers in crystalline ZnO and In₂O₃ were 5.3% from measured ones in r²SCAN (root mean square, with the stretches' anharmonicity taken out), which just misses our bar of 5%. This defect's two were 8% low and 5% high. HSE06's gap of amorphous InGaZnO₄ is 21% under measured ones, and DD-PBE0's and HISS's are 8 to 9% over.", "cell": {"atoms": "In33 Al11 Zn22 O88", "side_Å": 12.57, "film's_density_g/cm³": 5.88}, "site": "cell 3, site 85 (Al2), an O that was chosen at random, apart from its cell's others", "that_O_in_the_perfect_film": {"its_metals_(and_how_many_O_each_has)": "Al at 1.72 Å (4 O), Al at 1.72 Å (4 O)", "Bader_charge_e": -1.69, "electron's_potential_energy_over_the_mean_at_O_eV": 1.26, "atoms_within_3.5_Å_xyz": "O 0.00 0.00 0.00; Al 1.70 0.08 0.24; Al -1.01 -0.69 -1.21; O -1.90 -2.02 -0.41; O 1.98 1.44 1.42; O 2.51 0.34 -1.28; O -0.05 -1.26 -2.58; O -2.05 0.49 -1.98; O 2.38 -1.25 1.18; Zn 1.40 0.03 -2.82; In 0.57 0.86 3.01; O -1.30 -0.02 2.91; Al -0.85 -3.24 0.29; O 0.75 -3.33 -0.43"}, "cell's_gap_eV": {"r²SCAN": 1.38, "HSE06": 2.44, "DD-PBE0": 3.37, "HISS": 3.37, "HSE06, relaxed": 2.5}, "calculated_static_permittivity_in_the_correction": 13.8, "charges": [{"charge": "+1", "starting_structures": "28", "hydrogen_is": "H on metal", "hydrogen": [{"nearest_O_Å": 2.634, "its_metals": "Al at 1.72 Å (3 O), Al at 1.73 Å (3 O)", "Bader_charge_e": -0.81}], "from_the_chosen_site_Å": 0.21, "film's_change": {"furthest_move": "O by 0.70 Å", "move_over_0.5_Å": "1 O", "bonds_broken": "2 Zn–O"}, "atoms_within_3.5_Å_xyz": "H 0.00 0.00 0.00; Al 1.68 0.17 0.36; Al -1.10 -0.65 -1.16; O 2.30 0.41 -1.21; O -1.93 -1.85 -0.20; O -0.10 -1.21 -2.46; O -2.07 0.64 -1.76; O -1.36 0.35 2.43; O 1.80 1.53 1.52; O 2.23 -1.15 1.35; Zn 1.32 0.10 -2.89; O 0.67 -3.14 -0.23; Al -0.91 -3.08 0.53; In 0.45 0.95 3.21; O -0.71 -2.58 2.21", "H's_wavenumbers_cm⁻¹": [1750, 943, 685], "formation_energy_eV": {"r²SCAN": 3.65, "HSE06": 3.69, "DD-PBE0": 4.1, "HISS": 4.3, "HSE06, relaxed": 3.72}, "of_which_the_images'_correction_in_r²SCAN_eV": 0.11, "to_add_for_a_free_energy_eV": {"for its H, against 0.05 bar of H₂": {"100 °C": 0.33, "250 °C": 0.45}, "note": "Those two gases can't be in equilibrium together. In H₂, water sets a far lower potential for O, which wasn't calculated."}}, {"charge": "0", "starting_structures": "3, of which 1 gave electrons to the conduction band", "hydrogen_is": "H on metal", "hydrogen": [{"nearest_O_Å": 2.424, "its_metals": "Al at 1.62 Å (3 O), Al at 1.87 Å (4 O)", "Bader_charge_e": -0.81}], "trapped_electrons": {"of_the_highest_filled_level": "In with 4 O has 27% (and gains 0.42 e), In with 4 O has 12% (and gains 0.22 e)", "closest_of_those_metals": "In–In at 3.52 Å, against 3.99 in the perfect film"}, "from_the_chosen_site_Å": 0.54, "film's_change": {"furthest_move": "O by 3.17 Å", "move_over_0.5_Å": "13 O, 7 Zn, 3 Al and 3 In", "bonds_broken": "3 In–O, 2 Al–O and 8 Zn–O", "bonds_made": "6 In–O, 3 Al–O and 7 Zn–O"}, "trapped_electrons'_Kohn–Sham_level_eV": {"r²SCAN": -0.46, "HSE06": -0.97, "DD-PBE0": -1.79, "HISS": -1.52, "HSE06, relaxed": -0.99}, "formation_energy_eV": {"r²SCAN": 5.28, "HSE06": 5.27, "DD-PBE0": 5.35, "HISS": 5.87, "HSE06, relaxed": 5.27}}, {"charge": "−1", "starting_structures": "61, of which 47 gave electrons to the conduction band, 1 went to another place or bonding and 1 trapped their charge elsewhere in the film", "hydrogen_is": "H on metal", "hydrogen": [{"nearest_O_Å": 2.445, "its_metals": "Al at 1.61 Å (3 O), Al at 1.83 Å (4 O)", "Bader_charge_e": -0.82}], "trapped_electrons": {"of_the_highest_filled_level": "In with 4 O has 23% (and gains 0.65 e), In with 4 O has 16% (and gains 0.48 e)", "closest_of_those_metals": "In–In at 2.99 Å, against 3.99 in the perfect film"}, "from_the_chosen_site_Å": 0.51, "film's_change": {"furthest_move": "O by 3.20 Å", "move_over_0.5_Å": "14 O, 8 Zn, 3 Al and 3 In", "bonds_broken": "3 In–O, 2 Al–O and 8 Zn–O", "bonds_made": "6 In–O, 3 Al–O and 7 Zn–O"}, "atoms_within_3.5_Å_xyz": "H 0.00 0.00 0.00; Al 1.58 0.29 0.09; Al -1.38 0.25 -1.17; O -1.60 1.84 -0.16; O -2.03 -1.33 -0.47; O -0.19 -0.33 -2.47; O 2.26 -1.04 0.97; O 1.70 1.69 1.21; O 2.30 0.63 -1.42; Al -1.03 -2.69 0.12; In 0.13 0.95 2.78; O 0.53 -2.84 -0.66; O -0.72 -2.28 1.82; In -2.26 -0.77 2.30; Zn 1.36 0.77 -3.06; In 0.71 -2.19 -2.62", "H's_wavenumbers_cm⁻¹": [1929, 920, 790], "trapped_electrons'_Kohn–Sham_level_eV": {"r²SCAN": -0.51, "HSE06": -1.07, "DD-PBE0": -1.9, "HISS": -1.59, "HSE06, relaxed": -1.15}, "formation_energy_eV": {"r²SCAN": 5.17, "HSE06": 4.87, "DD-PBE0": 4.57, "HISS": 5.14, "HSE06, relaxed": 4.83}, "of_which_the_images'_correction_in_r²SCAN_eV": 0.02, "to_add_for_a_free_energy_eV": {"note": "Those two gases can't be in equilibrium together. In H₂, water sets a far lower potential for O, which wasn't calculated."}}], "level_(+1/−1)_from_the_conduction_edge_eV": {"r²SCAN": 0.76, "HSE06": 0.59, "DD-PBE0": 0.23, "HISS": 0.42, "HSE06, relaxed": 0.56}, "stable_charge_at_the_conduction_edge,_before_any_hop": {"r²SCAN": "+1", "HSE06": "+1", "DD-PBE0": "+1", "HISS": "+1", "HSE06, relaxed": "+1"}, "those_methods_agree_on_it": true, "formation_energy_of_this_site's_vacancy_with_no_H,_before_any_settling_elsewhere,_by_charge_eV": {"+2": {"r²SCAN": 3.54, "HSE06": 3.66, "DD-PBE0": 4.48, "HISS": 4.63, "HSE06, relaxed": 3.71}, "0": {"r²SCAN": 5.75, "HSE06": 5.59, "DD-PBE0": 5.66, "HISS": 6.14, "HSE06, relaxed": 5.55}}, "energy_of_filling_it_from_H₂,_for_each_H,_with_electrons_at_the_conduction_edge_eV": {"from charge 0 to +1": {"r²SCAN": -2.11, "HSE06": -1.9, "DD-PBE0": -1.55, "HISS": -1.84, "HSE06, relaxed": -1.84}, "from charge +2 to +1": {"r²SCAN": 0.11, "HSE06": 0.03, "DD-PBE0": -0.37, "HISS": -0.33, "HSE06, relaxed": 0.0}}, "notes": ["At charge 0, in r²SCAN, the highest filled level lies over the conduction edge or within 0.6 eV of it, so in a larger cell the band may take its electrons.", "At charge −1, the film doesn't go back once the defect is undone, but in r²SCAN stays 0.95 eV over where it began."], "note_on_the_runs": "A run of rough relaxations has up to four, with the time of all and the steps of the longest.", "run_times": ["rough r²SCAN relaxations of a search, in our DFT code, 37 runs (154 atoms): 82 to 2,619 s each on 4 vCPUs (AMD EPYC, Intel Xeon).", "relaxations with a learned potential, and not DFT, 2 runs (154 atoms): 6 to 9 s each on one shared H100.", "r²SCAN relaxation and single point, in our DFT code, 5 runs (154 atoms): 186 to 509 s each on 8 vCPUs (AMD EPYC, Intel Xeon).", "single points in HSE06, DD-PBE0, HISS, with the search for lower states, in our DFT code, 4 runs (154 atoms): 36 to 76 s each on one H100.", "HSE06 relaxation and single point, in our DFT code, 4 runs (154 atoms): 20 to 36 s each on one H100.", "r²SCAN force constants by finite differences, in our DFT code, 3 runs (154 atoms): 157 to 402 s each on 8 vCPUs (AMD EPYC, Intel Xeon).", "the molecule O₂ in each method, in our DFT code (2 atoms): 195 s on 8 vCPUs (AMD EPYC).", "the molecule H₂ in each method, in our DFT code (2 atoms): 158 s on 8 vCPUs (AMD EPYC).", "single points in r²SCAN, HSE06, DD-PBE0, HISS, with the search for lower states, in our DFT code (154 atoms): 174 s on one H100.", "single points in HSE06, with the search for lower states, in our DFT code (154 atoms): 46 s on one H100."]}